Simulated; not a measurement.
{"formula": "V2CoNi9", "space_group": "P4/mmm", "property": "orbital make-up of the electronic states", "method": {"name": "r²SCAN, with Löwdin's projections of the states", "program": "our DFT code", "known_error": "In our tests on 61 crystals, our DFT code and VASP agreed within 0.05 eV on a centre and 1 point on a share nine times in ten, but another choice of orbitals often changes a share by 10 to 60% of itself, and typically moves a centre by 0.1 eV, or by 0.3 for an early metal's d and 0.7 for a metal's p."}, "notes": ["Our DFT code projects the states on free atoms' orbitals, made orthogonal by Löwdin's method, and our own script averages over energy, so counts and shares are approximate.", "A shell's centre is the mean energy of the middle 80% of its filled states, over all its element's atoms, and its marks are the means around their 10% and 90% points. Its count includes its share of the bonds, so a formally empty shell has one too.", "Energies are from the Fermi level, and states are counted down to −12 eV, or −17 for V 3d. A shell may have gaps between its marks, so its centre is a mean and needn't be a level. Weight in a distant band can pull a mark far out, and the centre too.", "Densities of states are of both spins, and are converged to about 5%, except beside narrow peaks and in dips. Those at the Fermi level are averaged over about 0.1 eV, so beside a steep edge they take in its tail.", "The rest of the states lies in shells that aren't named, such as most elements' outer s, or in no orbital, as between the atoms. Most metals' empty p shells aren't projected on, so their neighbours' counts and shares take in part of that weight.", "The remaining notes are on the crystal's structure and ground state.", "r²SCAN puts the magnetic metals Cr, Fe and Co too low in energy beside many of their compounds, so one that has been made can seem unstable, most of all where that element is among its competing phases.", "r²SCAN can give a metal moments that are too large, or that the real one lacks, and can choose the wrong order."], "caution": "The crystal's structure or ground state is in some doubt; see the notes after the results.", "values": {"filled_shells": {"V 3d": {"electrons_per_atom": 3.9, "centre_eV": -2.99, "lower_mark_eV": -5.0, "upper_mark_eV": -0.9}, "Co 3d": {"electrons_per_atom": 7.7, "centre_eV": -2.84, "lower_mark_eV": -4.8, "upper_mark_eV": -0.5}, "Ni 3d": {"electrons_per_atom": 8.8, "centre_eV": -2.39, "lower_mark_eV": -4.3, "upper_mark_eV": -0.8}}, "states_at_the_fermi_level_per_eV_per_atom": 0.41, "mean_states_per_eV_per_atom_in_ranges_from_the_fermi_level": {"−1.5 to 0 eV": 1.4, "−0.3 to 0 eV": 0.71, "0 to 0.3 eV": 0.66, "0 to 1.5 eV": 1.14}, "shares_at_the_fermi_level_percent": {"Ni 3d": 47, "V 3d": 22, "Co 3d": 20, "the rest": 11}, "states_at_the_fermi_level_per_eV_per_atom_of_its_element": {"V 3d": 0.55, "Co 3d": 0.96, "Ni 3d": 0.25}}, "structure": {"cell": {"a": 3.515, "c": 10.504}, "sites": [["V", "2g", 0, 0, 0.3271], ["Co", "1a", 0, 0, 0], ["Ni", "1c", 0.5, 0.5, 0], ["Ni", "2e", 0, 0.5, 0.5], ["Ni", "2h", 0.5, 0.5, 0.3356], ["Ni", "4i", 0, 0.5, 0.1697]], "relaxed_in": "r²SCAN", "starting_structure": "a calculated one from the Alexandria database"}, "ground_state": {"method": "r²SCAN", "program": "our DFT code", "energy_above_hull_meV_per_atom": 40, "magnetic_order": "antiferromagnetic"}, "notes_on_the_results": {"notes": ["Within 1.5 eV of the Fermi level the density of states, per eV and atom and averaged over about 0.1 eV, is highest (2.30) at the lower end of that range. Within 1.5 eV of the Fermi level it is lowest (0.39) at +0.05 eV.", "The remaining notes are on the crystal's structure and ground state.", "In its magnetic order, a distortion shifts atoms by up to 0.01 Å, which is averaged out in the structure that is given."]}, "run_times": {"this_property": ["Our DFT code, r²SCAN single point with density of states (48 atoms, 112 k-points, 832-point k-mesh for the density of states, spin-polarised): 21 min on 16 vCPUs (AMD EPYC)."]}}